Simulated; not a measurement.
{"formula": "HfTiFeCo", "space_group": "F-43m", "property": "orbital make-up of the electronic states", "method": {"name": "r²SCAN, with Löwdin's projections of the states", "program": "our DFT code", "known_error": "In our tests on 61 crystals, our DFT code and VASP agreed within 0.05 eV on a centre and 1 point on a share nine times in ten, but another choice of orbitals often changes a share by 10 to 60% of itself, and typically moves a centre by 0.1 eV, or by 0.3 for an early metal's d and 0.7 for a metal's p."}, "notes": ["Our DFT code projects the states on free atoms' orbitals, made orthogonal by Löwdin's method, and our own script averages over energy, so counts and shares are approximate.", "A shell's centre is the mean energy of the middle 80% of its filled states, over all its element's atoms, and its marks are the means around their 10% and 90% points. Its count includes its share of the bonds, so a formally empty shell has one too.", "Energies are from the Fermi level, and states are counted down to −12 eV, or −17 for Hf 5d and Ti 3d. A shell may have gaps between its marks, so its centre is a mean and needn't be a level. Weight in a distant band can pull a mark far out, and the centre too.", "Densities of states are of both spins, and are converged to about 5%, except beside narrow peaks and in dips. Those at the Fermi level are averaged over about 0.1 eV, so beside a steep edge they take in its tail.", "The rest of the states lies in shells that aren't named, such as most elements' outer s, or in no orbital, as between the atoms. Most metals' empty p shells aren't projected on, so their neighbours' counts and shares take in part of that weight.", "These states are calculated without spin–orbit coupling, which would split Hf 5d.", "The remaining notes are on the crystal's structure and ground state.", "r²SCAN puts the magnetic metals Cr, Fe and Co too low in energy beside many of their compounds, so one that has been made can seem unstable, most of all where that element is among its competing phases.", "r²SCAN can give a metal moments that are too large, or that the real one lacks, and can choose the wrong order."], "values": {"filled_shells": {"Hf 5d": {"electrons_per_atom": 3.3, "centre_eV": -2.51, "lower_mark_eV": -4.2, "upper_mark_eV": -0.8}, "Ti 3d": {"electrons_per_atom": 2.9, "centre_eV": -2.06, "lower_mark_eV": -3.9, "upper_mark_eV": -0.7}, "Fe 3d": {"electrons_per_atom": 6.9, "centre_eV": -1.74, "lower_mark_eV": -3.3, "upper_mark_eV": -0.7}, "Co 3d": {"electrons_per_atom": 7.8, "centre_eV": -2.37, "lower_mark_eV": -3.7, "upper_mark_eV": -1.1}}, "states_at_the_fermi_level_per_eV_per_atom": 0.38, "mean_states_per_eV_per_atom_in_ranges_from_the_fermi_level": {"−1.5 to 0 eV": 1.06, "−0.3 to 0 eV": 0.44, "0 to 0.3 eV": 0.43, "0 to 1.5 eV": 0.91}, "shares_at_the_fermi_level_percent": {"Ti 3d": 24, "Hf 5d": 21, "Fe 3d": 18, "Co 3d": 11, "the rest": 25}, "states_at_the_fermi_level_per_eV_per_atom_of_its_element": {"Hf 5d": 0.32, "Ti 3d": 0.37, "Fe 3d": 0.28, "Co 3d": 0.18}}, "structure": {"cell": {"a": 6.148}, "sites": [["Hf", "4a", 0, 0, 0], ["Ti", "4b", 0.5, 0.5, 0.5], ["Fe", "4c", 0.25, 0.25, 0.25], ["Co", "4d", 0.75, 0.75, 0.75]], "relaxed_in": "r²SCAN", "starting_structure": "a calculated one from the Alexandria database"}, "ground_state": {"method": "r²SCAN", "program": "our DFT code", "energy_above_hull_meV_per_atom": 48, "magnetic_order": "ferrimagnetic"}, "notes_on_the_results": {"notes": ["Within 1.5 eV of the Fermi level the density of states, per eV and atom and averaged over about 0.1 eV, is highest (1.76) at +1.25 eV. Within 1.5 eV of the Fermi level it is lowest (0.38) at +0.05 eV."]}, "run_times": {"this_property": ["Our DFT code, r²SCAN single point with density of states (4 atoms, 10×10×10 k-mesh, 19×19×19 k-mesh for the density of states, spin-polarised): 57 s on 4 vCPUs (AMD EPYC)."]}}